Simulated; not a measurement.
{"formula": "Rb2CaCuF6", "space_group": "P4/mmm", "property": "altermagnetism and spin splitting", "method": {"name": "r²SCAN+U (U = 3 eV on Cu)", "program": "dft", "known_error": "Its classing of a given order agreed with a second analysis for all 137 antiferromagnets in our tests, so it is as sure as the calculated order and structure."}, "notes": ["These values belong to the calculated collinear order, which may well not be the real one, and another order would have others.", "The remaining notes are on the crystal's structure and ground state.", "In our tests on five chlorides and bromides, the gap in r²SCAN with a U was up to 1.5 eV too narrow. We have tested no fluoride, whose gap may be several eV too narrow.", "r²SCAN+U can choose the wrong magnetic order, or give one to a crystal that really has none."], "caution": "The crystal's structure or ground state is in some doubt; see the notes after the results.", "structure": {"cell": {"a": 5.903, "c": 4.46}, "sites": [["Rb", "2e", 0, 0.5, 0.5], ["Ca", "1a", 0, 0, 0], ["Cu", "1c", 0.5, 0.5, 0], ["F", "1b", 0, 0, 0.5], ["F", "1d", 0.5, 0.5, 0.5], ["F", "4j", 0.2661, 0.2661, 0]], "relaxed_in": "r²SCAN+U (U = 3 eV on Cu)", "starting_structure": "a calculated one, made by putting other elements into a structure from the Materials Project or the Crystallography Open Database and relaxing it with the learned potential PET-OMat"}, "values": {"is_altermagnet": false, "largest_spin_moment_within_a_sphere_μB": 0.83}, "ground_state": {"method": "r²SCAN+U", "program": "dft", "energy_above_hull_meV_per_atom": 21, "magnetic_order": "antiferromagnetic", "kind_of_order_is_decided_in_this_method": false}, "notes_on_the_results": {"notes": ["In the calculated order, spins are opposed in all of the Cu–Cu pairs at 4.46 Å and in half at 5.90 Å. The real crystal's pattern can be another.", "It isn't an altermagnet, since a translation takes one spin's atoms to the other's, which makes the two spins' bands the same at every k-point. None of the orders that were searched is one.", "The remaining notes are on the crystal's structure and ground state.", "The magnetic order is undecided, since the lowest states are too close to rank with confidence.", "The gap depends on the order: in r²SCAN+U and on the same k-points, another state, with a net moment of 1.0 μB per formula unit, has a gap that is 0.32 eV narrower."]}}